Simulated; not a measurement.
{"formula": "Sr3Fe3SbSi2O14", "space_group": "P321", "property": "shifts of the vibrations at Γ with pressure", "method": {"name": "harmonic modes at Γ, from force constants by displacements in r²SCAN+U, in cells with 2% less and more volume, with the shape and atoms relaxed, in the same magnetic order", "program": "The DFT code, with our own scripts for the modes and their slopes", "known_error": "We haven't tested a magnet's slopes against measurement, but in 14 insulators without moments, half of 62 measured slopes, all under 10 cm⁻¹ per GPa, were met within 0.4."}, "notes": ["A Grüneisen parameter is −d ln ν/d ln V, and a slope is that times the frequency over the bulk modulus, both at zero pressure and 0 K.", "Under 50 cm⁻¹ neither a Grüneisen parameter nor a slope counts as a value, since a small error in the forces can change them much.", "In our tests, two codes' Grüneisen parameters differed by up to 0.15 for lines above 170 cm⁻¹, and mostly by up to 0.4 for those from 90 to 150, and none under 90 was compared. For a line near 90 cm⁻¹ that pressure softens fast, they were −5.9 and −4.4.", "Polar modes are taken at their transverse frequencies.", "The magnetic order lowers the symmetry, and so splits some lines. Their means are given.", "The values leave out spin–orbit coupling.", "The remaining notes are on the crystal's structure and ground state.", "In our tests on oxides, the gap in r²SCAN with a U missed measured ones by 0.5 eV on average, and was about as often too wide as too narrow.", "r²SCAN+U can choose the wrong magnetic order, or give one to a crystal that really has none."], "caution": "The crystal's structure or ground state is in some doubt; see the notes after the results.", "values": {"highest_mode_slope_cm-1_per_GPa": 4.2, "highest_mode_gruneisen_parameter": 0.43, "least_gruneisen_parameter_of_modes_from_50_cm-1": -2.9, "modes": [{"frequency_cm-1": 38, "symmetry": "A2", "allowed_in": "infrared", "gruneisen_parameter": null, "slope_cm-1_per_GPa": null, "kinetic_energy_and_motion": "O 72%, Sr 23%"}, {"frequency_cm-1": 74, "symmetry": "A2", "allowed_in": "infrared", "gruneisen_parameter": -2.9, "slope_cm-1_per_GPa": -2.1, "kinetic_energy_and_motion": "O 64%, Sb 16%"}, {"frequency_cm-1": 80, "symmetry": "E", "allowed_in": "Raman and infrared", "gruneisen_parameter": -0.7, "slope_cm-1_per_GPa": -0.6, "kinetic_energy_and_motion": "Sr 38%, O 36%, Fe 23%"}, {"frequency_cm-1": 100, "symmetry": "E", "allowed_in": "Raman and infrared", "gruneisen_parameter": 0.6, "slope_cm-1_per_GPa": 0.6, "kinetic_energy_and_motion": "Sr 48%, Fe 21%, O 19%"}, {"frequency_cm-1": 111, "symmetry": "E", "allowed_in": "Raman and infrared", "gruneisen_parameter": 0.9, "slope_cm-1_per_GPa": 0.9, "kinetic_energy_and_motion": "Sr 63%, O 21%"}, {"frequency_cm-1": 123, "symmetry": "A1", "allowed_in": "Raman", "gruneisen_parameter": 1.3, "slope_cm-1_per_GPa": 1.6, "kinetic_energy_and_motion": "Sr 83%"}, {"frequency_cm-1": 126, "symmetry": "A2", "allowed_in": "infrared", "gruneisen_parameter": 1.6, "slope_cm-1_per_GPa": 2.0, "kinetic_energy_and_motion": "Sr 76%"}, {"frequency_cm-1": 135, "symmetry": "E", "allowed_in": "Raman and infrared", "gruneisen_parameter": 0.1, "slope_cm-1_per_GPa": 0.1, "kinetic_energy_and_motion": "O 31%, Sr 26%, Fe 19%"}, {"frequency_cm-1": 143, "symmetry": "E", "allowed_in": "Raman and infrared", "gruneisen_parameter": 0.9, "slope_cm-1_per_GPa": 1.2, "kinetic_energy_and_motion": "Sr 50%, O 32%"}, {"frequency_cm-1": 163, "symmetry": "A2", "allowed_in": "infrared", "gruneisen_parameter": 0.4, "slope_cm-1_per_GPa": 0.6, "kinetic_energy_and_motion": "Sr 35%, O 32%, Fe 22%"}, {"frequency_cm-1": 183, "symmetry": "E", "allowed_in": "Raman and infrared", "gruneisen_parameter": 1.58, "slope_cm-1_per_GPa": 2.9, "kinetic_energy_and_motion": "O 69%"}, {"frequency_cm-1": 186, "symmetry": "A1", "allowed_in": "Raman", "gruneisen_parameter": 0.36, "slope_cm-1_per_GPa": 0.7, "kinetic_energy_and_motion": "O 73%, Si 21%; shifts SiO₄ groups"}, {"frequency_cm-1": 188, "symmetry": "E", "allowed_in": "Raman and infrared", "gruneisen_parameter": 2.17, "slope_cm-1_per_GPa": 4.0, "kinetic_energy_and_motion": "O 54%, Sr 27%"}, {"frequency_cm-1": 195, "symmetry": "A1", "allowed_in": "Raman", "gruneisen_parameter": 1.54, "slope_cm-1_per_GPa": 3.0, "kinetic_energy_and_motion": "O 51%, Fe 39%"}, {"frequency_cm-1": 225, "symmetry": "A1", "allowed_in": "Raman", "gruneisen_parameter": 0.39, "slope_cm-1_per_GPa": 0.9, "kinetic_energy_and_motion": "O 86%"}, {"frequency_cm-1": 237, "symmetry": "E", "allowed_in": "Raman and infrared", "gruneisen_parameter": 0.82, "slope_cm-1_per_GPa": 1.9, "kinetic_energy_and_motion": "Fe 58%, O 40%"}, {"frequency_cm-1": 242, "symmetry": "A2", "allowed_in": "infrared", "gruneisen_parameter": 1.43, "slope_cm-1_per_GPa": 3.4, "kinetic_energy_and_motion": "O 44%, Fe 34%, Sr 20%"}, {"frequency_cm-1": 251, "symmetry": "A2", "allowed_in": "infrared", "gruneisen_parameter": 1.07, "slope_cm-1_per_GPa": 2.7, "kinetic_energy_and_motion": "O 35%, Fe 32%, Si 21%"}, {"frequency_cm-1": 258, "symmetry": "E", "allowed_in": "Raman and infrared", "gruneisen_parameter": -0.06, "slope_cm-1_per_GPa": -0.2, "kinetic_energy_and_motion": "O 58%, Fe 38%"}, {"frequency_cm-1": 285, "symmetry": "E", "allowed_in": "Raman and infrared", "gruneisen_parameter": 0.46, "slope_cm-1_per_GPa": 1.3, "kinetic_energy_and_motion": "O 82%"}, {"frequency_cm-1": 304, "symmetry": "E", "allowed_in": "Raman and infrared", "gruneisen_parameter": 0.57, "slope_cm-1_per_GPa": 1.7, "kinetic_energy_and_motion": "O 74%"}, {"frequency_cm-1": 323, "symmetry": "A2", "allowed_in": "infrared", "gruneisen_parameter": 0.65, "slope_cm-1_per_GPa": 2.1, "kinetic_energy_and_motion": "Sb 41%, O 30%, Fe 26%"}, {"frequency_cm-1": 323, "symmetry": "E", "allowed_in": "Raman and infrared", "gruneisen_parameter": 0.65, "slope_cm-1_per_GPa": 2.1, "kinetic_energy_and_motion": "O 79%"}, {"frequency_cm-1": 335, "symmetry": "A1", "allowed_in": "Raman", "gruneisen_parameter": 0.2, "slope_cm-1_per_GPa": 0.7, "kinetic_energy_and_motion": "O 53%, Fe 42%"}, {"frequency_cm-1": 430, "symmetry": "E", "allowed_in": "Raman and infrared", "gruneisen_parameter": 0.59, "slope_cm-1_per_GPa": 2.5, "kinetic_energy_and_motion": "O 84%; bends SiO₄ groups"}, {"frequency_cm-1": 438, "symmetry": "E", "allowed_in": "Raman and infrared", "gruneisen_parameter": 0.66, "slope_cm-1_per_GPa": 2.9, "kinetic_energy_and_motion": "O 92%; bends SiO₄ groups"}, {"frequency_cm-1": 480, "symmetry": "E", "allowed_in": "Raman and infrared", "gruneisen_parameter": 1.21, "slope_cm-1_per_GPa": 5.7, "kinetic_energy_and_motion": "O 94%"}, {"frequency_cm-1": 519, "symmetry": "E", "allowed_in": "Raman and infrared", "gruneisen_parameter": 0.98, "slope_cm-1_per_GPa": 5.0, "kinetic_energy_and_motion": "O 73%"}, {"frequency_cm-1": 527, "symmetry": "A2", "allowed_in": "infrared", "gruneisen_parameter": 1.49, "slope_cm-1_per_GPa": 7.8, "kinetic_energy_and_motion": "O 73%, Fe 21%; stretches Fe–O"}, {"frequency_cm-1": 539, "symmetry": "E", "allowed_in": "Raman and infrared", "gruneisen_parameter": 0.69, "slope_cm-1_per_GPa": 3.7, "kinetic_energy_and_motion": "O 58%, Si 29%; bends SiO₄ groups"}, {"frequency_cm-1": 539, "symmetry": "A1", "allowed_in": "Raman", "gruneisen_parameter": 1.35, "slope_cm-1_per_GPa": 7.2, "kinetic_energy_and_motion": "O 98%"}, {"frequency_cm-1": 580, "symmetry": "E", "allowed_in": "Raman and infrared", "gruneisen_parameter": 0.76, "slope_cm-1_per_GPa": 4.3, "kinetic_energy_and_motion": "O 73%"}, {"frequency_cm-1": 588, "symmetry": "A2", "allowed_in": "infrared", "gruneisen_parameter": 0.63, "slope_cm-1_per_GPa": 3.7, "kinetic_energy_and_motion": "O 75%, Si 16%; bends SiO₄ groups"}, {"frequency_cm-1": 591, "symmetry": "A1", "allowed_in": "Raman", "gruneisen_parameter": 0.65, "slope_cm-1_per_GPa": 3.8, "kinetic_energy_and_motion": "O 79%, Si 17%; bends SiO₄ groups"}, {"frequency_cm-1": 624, "symmetry": "A2", "allowed_in": "infrared", "gruneisen_parameter": 0.87, "slope_cm-1_per_GPa": 5.4, "kinetic_energy_and_motion": "O 87%; stretches Sb–O and Fe–O"}, {"frequency_cm-1": 629, "symmetry": "E", "allowed_in": "Raman and infrared", "gruneisen_parameter": 0.89, "slope_cm-1_per_GPa": 5.6, "kinetic_energy_and_motion": "O 85%; stretches Fe–O"}, {"frequency_cm-1": 691, "symmetry": "E", "allowed_in": "Raman and infrared", "gruneisen_parameter": 1.01, "slope_cm-1_per_GPa": 6.9, "kinetic_energy_and_motion": "O 91%; stretches Fe–O"}, {"frequency_cm-1": 741, "symmetry": "A1", "allowed_in": "Raman", "gruneisen_parameter": 0.65, "slope_cm-1_per_GPa": 4.8, "kinetic_energy_and_motion": "O 97%; stretches Sb–O and Fe–O"}, {"frequency_cm-1": 852, "symmetry": "E", "allowed_in": "Raman and infrared", "gruneisen_parameter": 0.63, "slope_cm-1_per_GPa": 5.3, "kinetic_energy_and_motion": "O 63%, Si 37%; stretches Si–O antisymmetrically"}, {"frequency_cm-1": 878, "symmetry": "A2", "allowed_in": "infrared", "gruneisen_parameter": 0.48, "slope_cm-1_per_GPa": 4.2, "kinetic_energy_and_motion": "O 97%; stretches Si–O symmetrically"}, {"frequency_cm-1": 883, "symmetry": "A1", "allowed_in": "Raman", "gruneisen_parameter": 0.46, "slope_cm-1_per_GPa": 4.0, "kinetic_energy_and_motion": "O 98%; stretches Si–O symmetrically"}, {"frequency_cm-1": 911, "symmetry": "E", "allowed_in": "Raman and infrared", "gruneisen_parameter": 0.5, "slope_cm-1_per_GPa": 4.5, "kinetic_energy_and_motion": "O 66%, Si 34%; stretches Si–O antisymmetrically"}, {"frequency_cm-1": 979, "symmetry": "A2", "allowed_in": "infrared", "gruneisen_parameter": 0.42, "slope_cm-1_per_GPa": 4.0, "kinetic_energy_and_motion": "O 55%, Si 45%; stretches Si–O antisymmetrically"}, {"frequency_cm-1": 987, "symmetry": "A1", "allowed_in": "Raman", "gruneisen_parameter": 0.43, "slope_cm-1_per_GPa": 4.2, "kinetic_energy_and_motion": "O 57%, Si 43%; stretches Si–O antisymmetrically"}], "bulk_modulus_GPa": 101, "percent_change_of_axes_for_1_percent_of_volume": {"a": 0.4, "c": 0.21}}, "structure": {"cell": {"a": 8.329, "c": 5.166}, "sites": [["Sr", "3e", 0.4324, 0, 0], ["Fe", "3f", 0.7515, 0, 0.5], ["Sb", "1a", 0, 0, 0], ["Si", "2d", "1/3", "2/3", 0.4628], ["O", "2d", "1/3", "2/3", 0.7726], ["O", "6g", 0.0888, 0.2201, 0.7731], ["O", "6g", 0.168, 0.6932, 0.3315]], "relaxed_in": "r²SCAN+U (U = 2.5 eV on Fe)", "starting_structure": "a calculated one from the Materials Cloud three-dimensional crystals database, as copied in the data set Massive Atomic Diversity"}, "ground_state": {"method": "r²SCAN+U", "program": "dft", "energy_above_hull_meV_per_atom": 0, "magnetic_order": "ferrimagnetic", "kind_of_order_is_decided_in_this_method": false}, "notes_on_the_results": {"notes": ["A separate calculation of its harmonic spectrum, by frozen waves, found no imaginary mode at its own wavevectors.", "The remaining notes are on the crystal's structure and ground state.", "The magnetic order is undecided, since most of the net moment is that of Fe spins, alone or in chains or layers, on which the other spins' couplings largely cancel, and no order was obtained that differs only in that these alternate.", "A non-collinear magnetic order, of which none was calculated, is likely to be lower."]}, "run_times": {"this_property": ["r²SCAN+U relaxation in a fixed cell, 7 runs (23 atoms, 175 k-points, spin-polarised): from 86 s (4 steps) to 2.7 min (6 steps) on 16 vCPUs (AMD EPYC), summing to 15 min.", "r²SCAN+U finite-difference Γ-point phonons with their ground state, 3 runs (23 atoms, 32 k-points, spin-polarised): 8.3 to 11 min each on 16 vCPUs (AMD EPYC), summing to 29 min.", "Together these used 12 vCPU-hours."]}}